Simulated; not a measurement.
{"material": "a (111) superlattice of perovskite SrTiO₃ and BaTiO₃, with 3 and 1 planes of cations in turn, stress-free", "wanted": "its permittivity, soft modes and gap, as a capacitor's dielectric", "series": ["a (hkl) superlattice of perovskite SrTiO₃ and BaTiO₃, with 3 and 1 planes of cations in turn, stress-free: the layers' plane changes", "a (111) superlattice of perovskite SrTiO₃ and BaTiO₃, stress-free: the number of planes of each changes", "a (111) superlattice of perovskite SrTiO₃ and another oxide, with 3 and 1 planes of cations in turn, stress-free: that oxide changes"], "method": "Plane-wave PAW DFT in VASP 6.6.1 (a patched build, r10), at 0 K and without spin, in a neutral periodic cell, Sr₆Ba₂Ti₈O₂₄. It has a cutoff of 600 eV, mostly the GW potentials, a correction for Pulay stress, and 8 k-points, moved a quarter of a step off Γ. The learned potential PET-MAD searched for distortions from 34 shaken starts, and PBEsol relaxed its lowest 2 minima and went on from the lowest. Each functional relaxed the atoms and the lattice itself, and went on downhill wherever a vibration at Γ was unstable, alone or with a strain, whose stiffness was taken from the learned potential. So only distortions with this cell's period were tried. Force constants are by central differences: along all 117 directions in PBEsol, and along the soft and polar ones (22 in r²SCAN+rVV10 and 24 in the LDA) in the others, with PBEsol's between the rest. Optical permittivities and Born charges are by perturbation theory, which VASP doesn't have for meta-GGAs. So each permittivity that is labelled r²SCAN+rVV10 has that functional's structure and forces, but PBEsol's optical part and Born charges on that structure. For fields of 1 MV/cm, the atoms are relaxed at fixed strain under the field's forces on their zero-field Born charges, with the symmetry that the field leaves. Gaps are on a finer mesh through Γ. A hybrid's is for the r²SCAN+rVV10 structure, as PBEsol's gap there plus the hybrid's change from it on a coarse mesh. The dielectric-dependent hybrid is PBE0 with its share of exact exchange set to 1 over PBEsol's mean optical permittivity there.", "definitions": "Permittivities are relative and at fixed strain, for one domain with classical ions at 0 K, and have no part from moving walls, hopping defects or carriers. a, b and c are the conventional axes of the ideal perovskite structure, as this cell deforms them. Where it shears them, values along a, b and c are along the three perpendicular directions that lie nearest to them. A mean is a third of the trace. A numerical range is for every force constant being 0.1 eV/Å² stiffer or softer, and a permittivity is given as over a value where a direction that carries a dipole is too flat to resolve. The permittivity between two fields is the change in electric displacement over the change in field, each applied to the relaxed cell. An axis's soft mode is the lowest transverse vibration that gives at least a tenth of the ions' permittivity along it, or else the one that gives most. Where several give about a tenth, a slight change in the forces can change which that is. A negative frequency is an imaginary one. A polar distortion is one that allows a polarisation which the ions on their ideal sites wouldn't, and may be only a dopant's off-centring. Shifts are from the nearest ideal sites, less the anions' mean shift. Their polarisation has no part from the electrons, and includes that of the atoms that move around a dopant or vacancy, which isn't ferroelectricity. Space groups hold within 0.012 Å, and coordinations are Hoppe's effective ones. A cell's framework is the bonds of the cations on Ti's sites, up to 1.3 times each one's mean length. The cell counts as its phase while it keeps most of the ideal framework's bonds, gains few others, and keeps roughly its shape, so it may be tilted, distorted, or rebuilt around a dopant.", "known_errors": ["Against measurements, where the first method is judged by marks that were set beforehand. In these checks alone, a cell with any polar distortion counts as having a 1/ε of 0, since none of the measured crystals is ferroelectric.", "1/ε of titanates and KTaO₃ at room temperature, in r²SCAN+rVV10, PBEsol and the LDA: 5 values are off by a mean 46%, 61% and 32%, or with signs −43%, −61% and −12% (mark 20%). That misses. Scored again afterwards, with each polar cell's own permittivity: 5 values are off by a mean 36%, 42% and 32%, or with signs −33%, −41% and −12%.", "1/ε of rutile, titanates and BaZrO₃ under 50 K, in r²SCAN+rVV10, PBEsol and the LDA: 6 values are off by a mean 32%, 49% and 31%, or with signs −27%, −49% and −2.7% (mark 20%). That misses.", "1/ε between undoped oxides or their axes, in r²SCAN+rVV10, PBEsol and the LDA: 20 changes are off by 23%, 24% and 26% of their mean size (mark 50%); the sign is right in 20, 20 and 20 of 20 (mark 80%). That passes. Scored again afterwards, with each polar cell's own permittivity: 20 changes are off by 24%, 26% and 26% of their mean size; the sign is right in 20, 19 and 20 of 20.", "Whether a crystal, alloy or strained film is ferroelectric when cold, in r²SCAN+rVV10, PBEsol and the LDA: it's right in 17, 15 and 17 of 19 (mark 80%). That passes.", "SrTiO₃'s permittivity between ±1 MV/cm at room temperature, from a fit that is probably extrapolated, and which of two directions in rutile a field lowers more, in r²SCAN+rVV10, PBEsol and the LDA: 1 value is off by 39%, 54% and 17%, or with signs 39%, 54% and 17% (mark 30%); the sign is right in 1, 1 and 1 of 1 (mark 100%). That misses.", "Undoped oxides' soft modes at room temperature, in r²SCAN+rVV10, PBEsol and the LDA: 11 values are off by a mean 17%, 27% and 15%, or with signs −14%, −27% and −9% (mark 15%). That misses.", "Undoped oxides' lattice constants at room temperature, in r²SCAN+rVV10, PBEsol and the LDA: 12 values are off by a mean 0.2%, 0.3% and 1.2%, or with signs −0.2%, −0.3% and −1.2% (mark 0.5%). That passes.", "Undoped oxides' optical permittivity, which for the first method is PBEsol's on its structure, in r²SCAN+rVV10, PBEsol and the LDA: 7 values are off by a mean 15%, 16% and 15%, or with signs 15%, 16% and 15% (mark 10%). That misses.", "Undoped oxides' gaps, mostly optical ones, in HSE06, the dielectric-dependent hybrid, r²SCAN+rVV10, PBEsol and the LDA: 18 values are off by a mean 8%, 6%, 29%, 42% and 40%, or with signs −2.6%, 3.0%, −29%, −42% and −40% (mark 10%); 11 changes are off by 38%, 20%, 38%, 48% and 43% of their mean size (mark 50%); the sign is right in 10, 11, 10, 9 and 10 of 11 (mark 80%). That passes.", "No superlattice has a check against measurements.", "Undoped SrTiO₃ is slightly ferroelectric here in r²SCAN+rVV10 and PBEsol, but not in the LDA, so a change that undoes this can raise its permittivity. The real crystal isn't polar even when cold, because of its ions' quantum motion, which is left out here.", "A ferroelectric cell's permittivity is that of one frozen domain. So a dopant or strain that makes it more polar can lower it here, and yet raise it at room temperature, by bringing the Curie point nearer. No such permittivity has a check against measurements.", "A finer k-mesh moved a soft mode's force constant by up to 0.1 eV/Å² in rutile, anatase and SrTiO₃, which is about 3% of a permittivity of 100, and 30% of one of 1,000. Equivalent axes can differ by as much. Four cases were repeated whole on finer meshes, which moved their gaps by under 1%.", "In the first 63 repeats in Quantum ESPRESSO, with other potentials, PBEsol's 1/ε differed by a median 3%. Soft crystals differed more: KTaO₃'s permittivity was about 330 here and 2,500 there, and BaO's 109 and 75.", "The learned potential slightly favours polar forms. Of the first 135 cells that were searched again from another seed, two ended lower, by 1 and 4 meV per formula unit. "], "doubts": ["Some of these results are doubtful; see the notes after them."], "static_permittivity_normal_to_the_layers": {"r²SCAN+rVV10": 218, "PBEsol": 194, "LDA": 740}, "static_permittivity_along_a_b_c": {"r²SCAN+rVV10": [220, 166, 220], "PBEsol": [205, 147, 205], "LDA": [620, 396, 770]}, "mean_static_permittivity": {"r²SCAN+rVV10": 202, "PBEsol": 186, "LDA": 600}, "principal_static_permittivities": {"r²SCAN+rVV10": [109, 221, 276], "PBEsol": [95.4, 197, 264], "LDA": [313, 530, 940]}, "optical_permittivity_along_a_b_c": {"PBEsol on the r²SCAN+rVV10 structure": [6.21, 6.17, 6.21], "PBEsol": [6.17, 6.11, 6.17], "LDA": [6.36, 6.33, 6.36]}, "normal to the layers": {"static_permittivity's_numerical_range": {"r²SCAN+rVV10": [201, 237], "PBEsol": [179, 215], "LDA": [540, "no upper bound"]}, "permittivity_between_fields_of_±1_MV_per_cm": {"r²SCAN+rVV10": 348, "PBEsol": 379, "LDA": 303}, "polarisation_gained_in_each_field_uC_per_cm2": {"r²SCAN+rVV10": [37.02, 24.34], "PBEsol": [40.54, 26.36], "LDA": [21.17, 32.29]}, "energy_stored_in_each_field_J_per_cm3": {"r²SCAN+rVV10": [4.76, 4.64], "PBEsol": [4.59, 4.5], "LDA": [5.39, 5.35]}}, "soft_mode_along_a_b_c_per_cm": {"r²SCAN+rVV10": [90, 99, 90], "PBEsol": [7, 96, 7], "LDA": [39, 60, 39]}, "its_share_of_the_ions'_permittivity": {"r²SCAN+rVV10": [0.51, 0.54, 0.51], "PBEsol": [0.29, 0.47, 0.29], "LDA": [0.33, 0.27, 0.44]}, "the_cell's_lowest_and_highest_optical_vibration_per_cm": {"PBEsol": [6, 816]}, "gap_eV": {"r²SCAN+rVV10": 2.4, "PBEsol": 2.03, "LDA": 1.91, "HSE06": 3.51, "dielectric-dependent hybrid": 3.44}, "dielectric-dependent_hybrid's_share_of_exact_exchange": 0.161, "space_group": {"r²SCAN+rVV10": "Cm, with a polar distortion", "PBEsol": "Cm, with a polar distortion", "LDA": "P1, with a polar distortion"}, "a_b_c_A": {"r²SCAN+rVV10": [3.923, 3.926, 3.924], "PBEsol": [3.916, 3.92, 3.918], "LDA": [3.879, 3.88, 3.877]}, "angles_deg": {"r²SCAN+rVV10": [90.1, 90.0, 90.1], "PBEsol": [90.1, 90.0, 90.1], "LDA": [90.1, 90.1, 90.1]}, "volume_per_formula_unit_A3": {"r²SCAN+rVV10": 60.44, "PBEsol": 60.15, "LDA": 58.35}, "mean_polar_shift_of_Ti_along_a_b_c_A": {"r²SCAN+rVV10": [-0.052, 0.062, -0.058], "PBEsol": [-0.058, 0.07, -0.064], "LDA": [0.03, 0.038, -0.028]}, "polarisation_of_the_ions'_shifts_by_formal_charges_uC_per_cm2": {"r²SCAN+rVV10": 14.4, "PBEsol": 16.6, "LDA": 8.4}, "mean_angle_at_the_anions_that_join_octahedra_deg": {"r²SCAN+rVV10": 175.3, "PBEsol": 174.7, "LDA": 175.1}, "what_explains_them_in_r²SCAN+rVV10": {"by_element": {"Sr": {"mean_bond_A": 2.765, "shortest_bond_A": 2.691, "coordination": 11.9, "largest_shift_A": 0.08, "mean_PBEsol_born_charge_along_a_b_c_e": [2.57, 2.58, 2.57]}, "Ba": {"mean_bond_A": 2.79, "shortest_bond_A": 2.741, "coordination": 12.0, "largest_shift_A": 0.05, "mean_PBEsol_born_charge_along_a_b_c_e": [2.75, 2.75, 2.75]}, "Ti": {"mean_bond_A": 1.952, "shortest_bond_A": 1.891, "coordination": 5.8, "largest_shift_A": 0.11, "mean_PBEsol_born_charge_along_a_b_c_e": [6.96, 6.9, 6.96]}, "O": {"largest_shift_A": 0.04, "mean_PBEsol_born_charge_along_a_b_c_e": [-3.19, -3.17, -3.19]}}, "framework's_bonds": {"ideal": 48, "lost": 0, "new": 0}, "valence_edge": {"over_the_mean_potential_at_the_oxygen_cores_eV": 122.19, "elements'_shares": {"O": 0.99}}, "conduction_edge": {"over_the_mean_potential_at_the_oxygen_cores_eV": 124.59, "elements'_shares": {"Ti": 0.92, "O": 0.05}}}, "changes": {"from": "perovskite SrTiO₃, stress-free", "1000 over the mean static permittivity": {"r²SCAN+rVV10": 3.4, "PBEsol": 2.3, "LDA": 0.2, "methods_agree_on_the_sign": "too close to tell"}, "the gap, in eV": {"r²SCAN+rVV10": 0.02, "PBEsol": -0.09, "LDA": -0.07, "HSE06": 0.02, "dielectric-dependent hybrid": 0.02, "methods_agree_on_the_sign": "too close to tell"}}, "r²SCAN+rVV10_structure": {"cell_A": [[3.926, -3.929, 0.004], [3.921, 3.916, 7.846], [-3.918, -3.93, 7.852]], "fractional_positions": {"Sr": "0.4935 0.9993 0.4978; 0.4938 0.2487 0.7481; 0.9935 0.9993 0.9978; 0.9938 0.2487 0.2481; 0.9937 0.4981 0.4983; 0.4937 0.4981 0.9983", "Ba": "0.9970 0.7494 0.7491; 0.4970 0.7494 0.2491", "Ti": "0.9904 0.1249 0.6215; 0.9905 0.3713 0.8727; 0.4904 0.1249 0.1215; 0.4905 0.3713 0.3727; 0.4906 0.6211 0.6229; 0.4905 0.8748 0.8716; 0.9906 0.6211 0.1229; 0.9905 0.8748 0.3716", "O": "0.0049 0.0050 0.4987; 0.2566 0.0034 0.7513; 0.0061 0.2505 0.7522; 0.7526 0.0048 0.7506; 0.5049 0.0050 0.9987; 0.2526 0.0048 0.2506; 0.7566 0.0034 0.2513; 0.5061 0.2505 0.2522; 0.2564 0.2506 0.5022; 0.7563 0.2521 0.5015; 0.5050 0.4981 0.5040; 0.2570 0.4979 0.7515; 0.7521 0.4966 0.7521; 0.5030 0.7513 0.7517; 0.2563 0.2521 0.0015; 0.0050 0.4981 0.0040; 0.2521 0.4966 0.2521; 0.0030 0.7513 0.2517; 0.2555 0.7506 0.5017; 0.7564 0.2506 0.0022; 0.7570 0.4979 0.2515; 0.7544 0.7514 0.5004; 0.2544 0.7514 0.0004; 0.7555 0.7506 0.0017"}}, "notes_on_the_results": {"doubts": ["In the LDA a vibration that carries a dipole is so soft that the static permittivity normal to the layers is uncertain by more than 20%.", "The functionals differ more than twofold on the static permittivity normal to the layers.", "In r²SCAN+rVV10, PBEsol and the LDA a field of 1 MV/cm seems to switch the cell to another polarisation or form, which may even lie slightly lower, so the permittivity between the fields includes that jump, and may not be reversible.", "In r²SCAN+rVV10, PBEsol and the LDA the cell is polar, so its permittivity may be a frozen ferroelectric's, and far from that at room temperature.", "In PBEsol a vibration is so flat that the space group, and the directions of any tilts or polarisation, aren't settled."]}, "run_times": ["a search with the learned potential PET-MAD, 3 runs (20 to 40 atoms): 81 to 260 s each on 16 vCPUs (AMD EPYC).", "PBEsol relaxation in VASP, 3 runs (40 atoms): 326 to 607 s each on 32 vCPUs (AMD EPYC, Intel Xeon).", "PBEsol forces on displaced atoms in VASP, 7 runs (40 atoms): 1,515 to 2,325 s each on 32 vCPUs (AMD EPYC).", "r²SCAN+rVV10 relaxation in VASP, 2 runs (40 atoms): 833 to 1,284 s each on 32 vCPUs (AMD EPYC).", "PBEsol permittivity and Born charges by perturbation theory in VASP, 2 runs (40 atoms): 2,028 to 3,013 s each on 32 vCPUs (AMD EPYC, Intel Xeon).", "r²SCAN+rVV10 forces on displaced atoms in VASP, 7 runs (40 atoms): 829 to 2,060 s each on 32 vCPUs (AMD EPYC, Intel Xeon).", "r²SCAN+rVV10 relaxation under constant forces in VASP, 8 runs (40 atoms): 880 to 2,201 s each on 32 vCPUs (AMD EPYC, Intel Xeon).", "r²SCAN+rVV10 levels on a fine mesh in VASP (40 atoms): 621 s on 32 vCPUs (Intel Xeon).", "PBEsol relaxation under constant forces in VASP, 4 runs (40 atoms): 339 to 1,320 s each on 32 vCPUs (AMD EPYC, Intel Xeon).", "PBEsol levels on a fine mesh in VASP, 2 runs (40 atoms): 360 to 423 s each on 32 vCPUs (Intel Xeon).", "LDA relaxation in VASP, 2 runs (40 atoms): 1,213 to 1,251 s each on 32 vCPUs (AMD EPYC).", "LDA forces on displaced atoms in VASP, 3 runs (40 atoms): 613 to 1,605 s each on 32 vCPUs (AMD EPYC, Intel Xeon).", "LDA permittivity and Born charges by perturbation theory in VASP (40 atoms): 1,745 s on 32 vCPUs (AMD EPYC).", "LDA relaxation under constant forces in VASP, 3 runs (40 atoms): 202 to 1,206 s each on 32 vCPUs (AMD EPYC).", "LDA levels on a fine mesh in VASP (40 atoms): 670 s on 32 vCPUs (AMD EPYC).", "HSE06 single point in VASP, 3 runs (20 to 40 atoms): 371 to 865 s each on 32 vCPUs (AMD EPYC, Intel Xeon).", "dielectric-dependent hybrid single point in VASP (40 atoms): 1,094 s on 32 vCPUs (AMD EPYC).", "PBEsol relaxation in VASP, 6 runs (20 atoms): 125 to 316 s each on 16 vCPUs (AMD EPYC, Intel Xeon).", "PBEsol forces on displaced atoms in VASP, 4 runs (20 atoms): 767 to 1,289 s each on 16 vCPUs (AMD EPYC).", "r²SCAN+rVV10 relaxation in VASP, 3 runs (20 atoms): 293 to 1,237 s each on 16 vCPUs (AMD EPYC).", "PBEsol permittivity and Born charges by perturbation theory in VASP, 2 runs (20 atoms): 1,120 to 1,308 s each on 16 vCPUs (AMD EPYC, Intel Xeon).", "r²SCAN+rVV10 forces on displaced atoms in VASP, 5 runs (20 atoms): 593 to 859 s each on 16 vCPUs (AMD EPYC).", "LDA relaxation in VASP, 2 runs (20 atoms): 174 to 856 s each on 16 vCPUs (AMD EPYC, Intel Xeon).", "LDA forces on displaced atoms in VASP, 3 runs (20 atoms): 135 to 547 s each on 16 vCPUs (AMD EPYC).", "PBEsol levels on a fine mesh in VASP, 2 runs (20 atoms): 176 to 291 s each on 16 vCPUs (AMD EPYC)."]}